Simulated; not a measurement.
{"formula": "BaAuZn2Ga", "space_group": "I4mm", "property": "relaxed structure and formation energy", "method": {"name": "r²SCAN", "program": "dft", "known_error": "On alloys and other crystals with few anions or none in our tests, it missed measured formation enthalpies by 0.05 eV per atom and volumes by 1.5% on average. Its competing phases and elements may have used any of our builds. Put on one zero, their energies agreed within 0.13 meV per atom in nine of ten, but about one magnetic run in fifty ended in another state."}, "notes": ["A learned potential took the relaxation's first steps, and DFT finished it. No distortion of lower symmetry was looked for, except any that an order of spins or orbitals brings, so the crystal may be unstable against one.", "The values with spin–orbit coupling rest on a further run, with no atom moved. All the others leave it out.", "The hull is built from a list of measured and predicted phases of these elements, in the same method. Most of those were relaxed by a learned potential and then loosely by DFT, which in a few left the potential's cell as it was.", "In our tests the cohesive energies of 22 transition metals missed by 0.4 eV per atom on average, and a compound carries its elements' errors in proportion.", "The states at the Fermi level are averaged over about 0.1 eV.", "The formation energy is relative to bcc Ba, fcc Au, hcp Zn and α-Ga.", "Our list of phases has no other structure of this formula, so none was compared."], "structure": {"cell": {"a": 4.58, "c": 10.596}, "sites": [["Ba", "2a", 0, 0, 0], ["Au", "2a", 0, 0, 0.3758], ["Zn", "4b", 0, 0.5, 0.2442], ["Ga", "2a", 0, 0, 0.6296]], "relaxed_in": "r²SCAN", "before_relaxation": {"source": "a calculated one from the Open Quantum Materials Database", "space_group": "I4mm", "cell": {"a": 4.567, "c": 11.005}, "sites": [["Ba", "2a", 0, 0, 0], ["Au", "2a", 0, 0, 0.3796], ["Zn", "4b", 0, 0.5, 0.2446], ["Ga", "2a", 0, 0, 0.6272]]}}, "values": {"formation_energy_eV_per_atom": -0.464, "energy_above_hull_meV_per_atom": 37, "cohesive_energy_eV_per_atom": 2.71, "band_gap_eV": 0.0, "states_at_fermi_level_per_eV_per_atom": 0.52, "unenhanced_sommerfeld_coefficient_mJ_per_K2_per_mol_of_atoms": 1.22, "density_g_per_cm3": 7.99, "volume_Å3_per_atom": 22.23, "magnetic_order": "none", "formation_energy_with_spin_orbit_eV_per_atom": -0.47, "band_gap_with_spin_orbit_eV": 0.0, "states_at_fermi_level_with_spin_orbit_per_eV_per_atom": 0.48, "dimensions_of_bonding": 3, "is_polar": true, "nearest_neighbours_Å": {"Zn–Ga": 2.59, "Au–Zn": 2.68, "Ba–Zn": 3.46}, "neighbours": {"Ba": "8 Zn (4 at 3.46 and 4 at 3.55 Å), 4 Au at 3.50 Å and 4 Ga at 3.52 Å", "Au": "4 Zn at 2.68 Å, 1 Ga at 2.69 Å and 4 Ba at 3.50 Å", "Zn": "2 Ga at 2.59 Å, 2 Au at 2.68 Å, 4 Zn at 3.24 Å and 4 Ba (2 at 3.46 and 2 at 3.55 Å)", "Ga": "4 Zn at 2.59 Å, 1 Au at 2.69 Å and 4 Ba at 3.52 Å"}, "lowest_mixture_of_other_formulas": [{"formula": "BaAuGa", "space_group": "P2_13", "share_of_atoms": 0.375, "formation_energy_eV_per_atom": -0.738, "structure_is_from": "OQMD"}, {"formula": "BaZn13", "space_group": "Fm-3c", "share_of_atoms": 0.35, "formation_energy_eV_per_atom": -0.216, "structure_is_from": "the Materials Project"}, {"formula": "BaAu2Zn3", "space_group": "Cmcm", "share_of_atoms": 0.15, "formation_energy_eV_per_atom": -0.493, "structure_is_from": "our own calculations"}, {"formula": "BaAuGa3", "space_group": "Cmcm", "share_of_atoms": 0.125, "formation_energy_eV_per_atom": -0.594, "structure_is_by_analogy": true}], "energy_above_that_mixture_meV_per_atom": 37}, "notes_on_the_results": {"notes": ["No lower state came from starting with parallel spins."]}, "run_times": {"relaxation_and_ground_state": ["The learned potential PET-MAD, first guess at the structure, which DFT may not use (5 atoms): 15 s on 4 vCPUs (Intel Xeon).", "r²SCAN single point, 5 runs (5 atoms): from 8 s (288 k-points, light settings) to 17 s (864 k-points) on 4 vCPUs (AMD EPYC), summing to 61 s.", "r²SCAN relaxation (5 atoms, 400 k-points, 4 steps): 15 s on 4 vCPUs (AMD EPYC).", "r²SCAN relaxation (5 atoms, 864 k-points, 5 steps): 13 s on 16 vCPUs (AMD EPYC).", "r²SCAN single point with band energies (5 atoms, 400 k-points, bands at 199 k-points): 27 s on 4 vCPUs (AMD EPYC).", "r²SCAN single point with density of states (5 atoms, 243 k-points, 1,944-point k-mesh for the density of states): 14 s on 4 vCPUs (AMD EPYC).", "r²SCAN+SOC single point with density of states (5 atoms, 243 k-points, 1,944-point k-mesh for the density of states): 23 s on 16 vCPUs (AMD EPYC).", "Together these used 18 vCPU-minutes."]}}